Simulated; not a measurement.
{"formula": "NaBaAs", "space_group": "P-62m", "property": "band gap", "method": {"name": "HSE06, without phonons or spin–orbit coupling, but for the values that name the coupling", "program": "dft", "known_error": "In our tests on 150 semiconductors to which it gave 1 to 4 eV, HSE06 missed the measured gap by 0.3 eV on average, and was up to about 1 eV too narrow in ionic ones."}, "values": {"band_gap_eV": 1.39, "gap_type": "direct", "valence_top_at": "Γ", "conduction_bottom_at": "Γ", "least_direct_gap_eV": 1.39, "band_gap_with_spin_orbit_eV": 1.37}, "structure": {"cell": {"a": 8.062, "c": 4.769}, "sites": [["Na", "3f", 0.2414, 0, 0], ["Ba", "3g", 0.585, 0, 0.5], ["As", "1b", 0, 0, 0.5], ["As", "2c", "1/3", "2/3", 0]], "relaxed_in": "r²SCAN+rVV10", "starting_structure": "a calculated one, made by putting other elements into a structure from the Materials Project or the Crystallography Open Database and relaxing it with the learned potential PET-OMat"}, "ground_state": {"method": "r²SCAN+rVV10", "program": "dft", "energy_above_hull_meV_per_atom": 0, "band_gap_eV": 1.16, "magnetic_order": "none"}, "notes_on_the_results": {"notes": ["The gap with spin–orbit coupling is HSE06's, less the 0.02 eV that the coupling takes from the gap in r²SCAN on this structure."]}, "run_times": {"this_property": ["HSE06 single point with band energies (9 atoms, 96 k-points, bands at 2 k-points): 59 s on 16 vCPUs (Intel Xeon).", "r²SCAN single point, 2 runs (9 atoms): 7 s (45 k-points) and 33 s (200 k-points) on 4 vCPUs (Intel Xeon).", "r²SCAN single point with band energies, 2 runs (9 atoms, 45 k-points): 7 s (bands at 3 k-points) and 26 s (bands at 49 k-points) on 4 vCPUs (Intel Xeon).", "r²SCAN+SOC single point with band energies (9 atoms, 45 k-points, with a search for the band edges over many further k-points): 33 s on 16 vCPUs (Intel Xeon).", "Together these used 29 vCPU-minutes.", "Of these, the runs added for a study of the band edges with spin–orbit coupling (methods run: r²SCAN, r²SCAN+SOC) used 14 vCPU-minutes.", "A calculation may also rest on runs that weren't added for it."]}}